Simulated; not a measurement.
{"formula": "Nd5O4(TeO3)2Cl3", "space_group": "C2/m", "property": "band gap under pressure", "method": {"name": "r²SCAN, from cells of slightly less and more volume with the shape and atoms relaxed, at 0 K", "program": "our DFT code", "known_error": "In our tests of r²SCAN on nine mostly stiff crystals without moments, the gap's dE/d ln V was on average 1.0 eV from the measured one and its dE/dP 7 meV per GPa, though a soft crystal's error per GPa can be many times that; none of those tests used our PAW files with 4f in the core."}, "notes": ["With 4f held in the core, the band edges are those of the other electrons, and the real crystal may have a 4f level between them.", "The slopes leave out spin–orbit coupling, which can change them.", "The remaining notes are on the crystal's structure and ground state.", "Nd is calculated as trivalent, with its 4f electrons held in the core, so their moment and levels are left out. Its PAW file is pslibrary's, regenerated with an added f projector that was set by agreement with VASP.", "The gap in r²SCAN is usually too narrow, but the 4f levels that are left out, above all Pr's and Tb's, can really lie inside a wide gap, and make the real one narrower still.", "The ground state's values with spin–orbit coupling are our DFT code's without it, plus the changes that VASP finds in r²SCAN, since our DFT code can't add it with our PAW files that hold 4f electrons in the core."], "caution": "Some of these results are doubtful; see the notes after them.", "values": {"gap_slope_with_pressure_meV_per_GPa": -60.1, "gap_slope_with_log_volume_eV": 3.07, "least_direct_gap_slope_with_log_volume_eV": null, "hydrostatic_bulk_modulus_GPa": 51.1}, "structure": {"cell": {"a": 12.762, "b": 5.668, "c": 10.196, "beta": 90.32}, "sites": [["Nd", "2a", 0, 0, 0], ["Nd", "4i", 0.2908, 0, 0.1052], ["Nd", "4i", 0.3985, 0, 0.7684], ["Te", "4i", 0.0854, 0, 0.6733], ["Cl", "2d", 0, 0.5, 0.5], ["Cl", "4i", 0.1624, 0, 0.3491], ["O", "4i", 0.2246, 0, 0.7192], ["O", "8j", 0.052, 0.2415, 0.7957], ["O", "8j", 0.1456, 0.2534, 0.058]], "relaxed_in": "r²SCAN", "starting_structure": "a calculated one from the Materials Project"}, "ground_state": {"method": "r²SCAN", "program": "our DFT code", "energy_above_hull_meV_per_atom": 0, "band_gap_eV": 3.84, "band_gap_with_spin_orbit_eV": 3.82, "magnetic_order_without_4f_moments": "none"}, "notes_on_the_results": {"notes": ["With 2% less and more volume (steps of 0.02 in ln V), and the shape and atoms relaxed, the pressure changes by +1.11 and −0.94 GPa, which is a bulk modulus of 51.1 GPa. Each 1% of volume changes a by 0.16%, b by 0.22% and c by 0.62%, and the angles too.", "The r²SCAN gap changes by −67 meV when squeezed and by +55 meV when stretched, so dE/d ln V is 3.07 eV and dE/dP is −60.1 meV per GPa.", "The least direct gap changes by −59 meV when squeezed and by +45 meV when stretched. Those make no single slope. The squeezed side alone gives a dE/d ln V of 2.97 eV and the stretched side 2.23, and neither counts as a result."]}, "run_times": {"this_property": ["Our DFT code, r²SCAN relaxation in a fixed cell, 9 runs (20 atoms, 108 k-points): from 22 s (4 steps) to 42 s (7 steps) on 16 vCPUs (AMD EPYC), summing to 4.6 min.", "Our DFT code, r²SCAN single point with band energies, 3 runs (20 atoms, 30 k-points): from 9 s to 15 s (both of those: bands at 42 k-points) on 16 vCPUs (AMD EPYC), summing to 37 s.", "Together these used 84 vCPU-minutes."]}}